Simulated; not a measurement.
{"formula": "UO2", "space_group": "Fm-3m", "property": "relaxed structure and ground state", "method": {"name": "r²SCANh", "program": "dft", "in_general": "The crystal is relaxed with density functional theory in a plane-wave PAW code, using r²SCANh, a hybrid of r²SCAN with a tenth of exact exchange, with spin. DFT starts from a learned potential's guess (PET-MAD or PET-OMat) where that lies near the starting structure, and from the starting structure too where the guess goes far. A few collinear magnetic orders are tried wherever a moment survives, and the relaxation keeps the starting symmetry unless such an order lowers it. All this is at 0 K, for perfectly ordered crystals, without zero-point energy, spin–orbit coupling, a Hubbard U or long-range dispersion forces. Here r²SCAN relaxes each crystal first and searches its magnetic orders. r²SCANh then relaxes it again on a coarser k-mesh, and its energy is corrected to the usual mesh by the change that r²SCAN shows between the two. That leaves an error of about 2 meV per atom in an insulator, and up to 20 in a metal. Where both functionals give a crystal no moments and a gap of over 0.15 eV, and r²SCAN shows that the coarser mesh displaces its structure, that is corrected in the same way.", "caveats": ["Elemental U has several states of the f electrons in r²SCANh, and we haven't checked that the lowest is found. So a formation energy is less sure than usual.", "The moments on uranium are the spins alone, without the orbital moment, which opposes the spin and is usually as large or larger. The real moments on uranium, and their order, may be quite different, or they may vanish."]}, "notes": ["The moments on uranium are the spins alone, without the orbital moment, which opposes the spin and is usually as large or larger. The real moments on uranium, and their order, may be quite different, or they may vanish.", "Uranium has no stable isotope, so this crystal is radioactive.", "Elemental U has several states of the f electrons in r²SCANh, and we haven't checked that the lowest is found. So a formation energy is less sure than usual."], "values": {"volume_Å3_per_atom": 13.63, "density_g_per_cm3": 10.96, "formation_energy_eV_per_atom": -3.886, "band_gap_eV": 1.75, "least_direct_gap_eV": 1.79, "magnetic_order": "antiferromagnetic", "net_spin_moment_μB_per_formula_unit": 0.0, "largest_atomic_spin_moment_μB": 1.7}, "structure": {"cell": {"a": 5.469}, "sites": [["U", "4a", 0, 0, 0], ["O", "8c", 0.25, 0.25, 0.25]], "relaxed_in": "r²SCANh", "starting_structure": "a measured one from the Crystallography Open Database", "before_relaxation": {"space_group": "Fm-3m", "cell": {"a": 5.468}, "sites": [["U", "4a", 0, 0, 0], ["O", "8c", 0.25, 0.25, 0.25]]}}, "measured": ["Measured at an unlisted temperature: a = 5.468 Å (Wyckoff, Crystal Structures, volume 1, 1963; COD 9009049). The relaxed volume is 0.1% larger."], "notes_on_the_results": {"notes": ["Relaxed UO₂: space group Fm-3m, 3 atoms in the primitive cell, 13.63 Å³ per atom, 10.96 g/cm³", "Neighbours: U has 8 O at 2.37 Å [UO₈ cube]. O has 4 U at 2.37 Å. The shortest U–U distance is 3.87 Å.", "Formation energy: −3.886 eV per atom, from α-U (space group Cmcm) and O₂ molecules.", "Magnetism: antiferromagnetic, with no net moment. Spins are opposed in half of the U–U pairs at 3.87 Å and in all at 5.47 Å. The spins form alternating (111) layers, 3.2 Å apart. The moments within atomic spheres, whose radii are about 0.4 of each atom's shortest bond and so grow with it, are U ±1.70 μB. r²SCAN searched the magnetic orders from 22 collinear starts, and its best with opposed spins was then relaxed in r²SCANh, as were parallel spins. In r²SCANh it lies 8.7 meV per U below them. In r²SCAN itself, the best order with opposed spins lies 7.9 meV per U below parallel spins.", "This order strains the crystal by up to 2.7% and shifts atoms by up to 0.01 Å, which is averaged out in the structure above. Before that averaging, U has 8 O (4 at 2.32, 2 at 2.41 and 2 at 2.42 Å).", "r²SCAN had relaxed the crystal to 13.62 Å³ per atom.", "Band gap (r²SCANh): 1.75 eV, indirect. The least direct gap is 1.79 eV. That is in the zone of the magnetic cell, which is twice as large as the crystal's primitive cell and folds its bands. On this structure r²SCAN's gap is 0.42 eV, and its least direct gap is 0.47 eV."]}, "run_times": {"this_calculation": ["r²SCAN single point, 34 runs: from 2 s (3 atoms, 432 k-points, light settings) to 77 s (6 atoms, 512 k-points, spin-polarised) on 4 vCPUs (AMD EPYC), summing to 9.3 min.", "r²SCAN single point (6 atoms, 512 k-points, spin-polarised): 91 s on 16 vCPUs (AMD EPYC).", "r²SCAN relaxation, 5 runs (spin-polarised): from 13 s (3 atoms, 1,024 k-points, 5 steps) to 65 s (3 atoms, 8×8×8 k-mesh, 10 steps) on 4 vCPUs (AMD EPYC), summing to 3.3 min.", "r²SCAN relaxation, 5 runs (spin-polarised): from 11 s (12 atoms, 147 k-points, 4 steps) to 4.8 min (6 atoms, 256 k-points, 11 steps) on 16 vCPUs, summing to 6.4 min.", "r²SCAN relaxation, with its SCF unconverged (6 atoms, 256 k-points, spin-polarised): 35 s on 16 vCPUs (Intel Xeon).", "r²SCANh single point, 6 runs (spin-polarised): from 24 s (3 atoms, 6×6×6 k-mesh) to 2.0 min (6 atoms, 108 k-points) on 16 vCPUs, summing to 6.9 min.", "PBEsol+U single point, 7 runs (spin-polarised): from 1 s (3 atoms, 4×4×4 k-mesh) to 6 s (6 atoms, 32 k-points) on 4 vCPUs (AMD EPYC), summing to 22 s.", "PBEsol+U search for the lowest filling of the orbitals, 3 runs (spin-polarised, light settings): from 6 s (3 atoms, 4×4×4 k-mesh) to 11 s (6 atoms, 32 k-points) on 4 vCPUs (AMD EPYC), summing to 28 s.", "r²SCANh relaxation, 2 runs (spin-polarised, 5 steps): 56 s (3 atoms, 6×6×6 k-mesh) and 3.7 min (6 atoms, 108 k-points) on 16 vCPUs (AMD EPYC).", "r²SCAN single point with band energies (6 atoms, 500 k-points, bands at 393 k-points, spin-polarised): 21 s on 16 vCPUs (Intel Xeon).", "r²SCAN single point with band energies, 2 runs (6 atoms, 500 k-points, spin-polarised): 27 s (bands at 30 k-points) and 28 s (bands at 15 k-points) on 4 vCPUs (AMD EPYC).", "r²SCANh single point with band energies, 2 runs (6 atoms, 100 k-points, bands at 3 k-points, spin-polarised): 78 to 83 s each on 16 vCPUs (Intel Xeon).", "Together these used 7.1 vCPU-hours."]}}